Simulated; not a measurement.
{"formula": "CdZn4S5", "space_group": "P3m1", "property": "orbital make-up of the electronic states", "method": {"name": "r²SCAN, with Löwdin's projections of the states", "program": "our DFT code", "known_error": "In our tests on 61 crystals, our DFT code and VASP agreed within 0.05 eV on a centre and 1 point on a share nine times in ten, but another choice of orbitals often changes a share by 10 to 60% of itself, and typically moves a centre by 0.1 eV, or by 0.3 for an early metal's d and 0.7 for a metal's p."}, "notes": ["Our DFT code projects the states on free atoms' orbitals, made orthogonal by Löwdin's method, and our own script averages over energy, so counts and shares are approximate.", "A shell's centre is the mean energy of the middle 80% of its filled states, over all its element's atoms, and its marks are the means around their 10% and 90% points. Its count includes its share of the bonds, so a formally empty shell has one too.", "In our tests against measurement (in arXiv:1505.05245 and arXiv:2007.11150), r²SCAN put the d states of Zn and Cd 1.6 to 3.2 eV too high.", "Energies are from the valence-band top, and states are counted down to −17 eV. A shell may have gaps between its marks, so its centre is a mean and needn't be a level. Weight in a distant band can pull a mark far out, and the centre too.", "The shares of the highest filled and the lowest empty state are means over any states that are degenerate with them. Those within 0.3 eV can differ, since a flatter band nearby can outweigh that state.", "The remaining notes are on the crystal's structure and ground state.", "The gap in r²SCAN is typically 20 to 30% too narrow, by our tests."], "caution": "Some of these results are doubtful; see the notes after them.", "values": {"filled_shells": {"Cd 4d": {"electrons_per_atom": 10.0, "centre_eV": -7.94, "lower_mark_eV": -8.3, "upper_mark_eV": -7.1}, "Zn 3d": {"electrons_per_atom": 10.0, "centre_eV": -6.42, "lower_mark_eV": -6.8, "upper_mark_eV": -5.5}, "S 3p": {"electrons_per_atom": 5.2, "centre_eV": -2.77, "lower_mark_eV": -5.9, "upper_mark_eV": -1.1}}, "shares_within_0.3_eV_of_the_valence_band_top_percent": {"S 3p": 91, "Cd 4d": 5, "Zn 3d": 3, "the rest": 2}, "shares_within_0.3_eV_of_the_conduction_band_bottom_percent": {"S 3p": 10, "the rest": 90}, "shares_of_the_highest_filled_state_percent": {"S 3p": 91, "Cd 4d": 5, "Zn 3d": 3, "the rest": 1}, "shares_of_the_lowest_empty_state_percent": {"S 3p": 4, "the rest": 96}}, "structure": {"cell": {"a": 3.863, "c": 31.97}, "sites": [["Cd", "1a", 0, 0, 0], ["Cd", "1a", 0, 0, 0.2094], ["Zn", "1a", 0, 0, 0.4092], ["Zn", "1a", 0, 0, 0.6029], ["Zn", "1a", 0, 0, 0.7966], ["Zn", "1b", "1/3", "2/3", 0.1027], ["Zn", "1b", "1/3", "2/3", 0.3124], ["Zn", "1b", "1/3", "2/3", 0.5061], ["Zn", "1b", "1/3", "2/3", 0.6998], ["Zn", "1b", "1/3", "2/3", 0.8932], ["S", "1a", 0, 0, 0.0791], ["S", "1a", 0, 0, 0.2885], ["S", "1a", 0, 0, 0.4823], ["S", "1a", 0, 0, 0.676], ["S", "1a", 0, 0, 0.8697], ["S", "1b", "1/3", "2/3", 0.1754], ["S", "1b", "1/3", "2/3", 0.3854], ["S", "1b", "1/3", "2/3", 0.5791], ["S", "1b", "1/3", "2/3", 0.7728], ["S", "1b", "1/3", "2/3", 0.966]], "relaxed_in": "r²SCAN", "starting_structure": "a calculated one from the Materials Project"}, "ground_state": {"method": "r²SCAN", "program": "our DFT code", "energy_above_hull_meV_per_atom": 23, "magnetic_order": "none"}, "notes_on_the_results": {"notes": ["The rest of the states lies in shells that aren't named, such as most elements' outer s, or in no orbital, as between the atoms. At the conduction-band bottom it is so large that the named shells are a poor description. Most metals' empty p shells aren't projected on, so their neighbours' counts and shares take in part of that weight."]}, "run_times": {"this_property": ["Our DFT code, r²SCAN single point with density of states (20 atoms, 192 k-points, 867-point k-mesh for the density of states): 41 s on 16 vCPUs (AMD EPYC)."]}}